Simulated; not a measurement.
{"formula": "Nb5Ga2Sn", "space_group": "Fmmm", "property": "orbital make-up of the electronic states", "method": {"name": "r²SCAN, with Löwdin's projections of the states", "program": "our DFT code", "known_error": "In our tests on 61 crystals, our DFT code and VASP agreed within 0.05 eV on a centre and 1 point on a share nine times in ten, but another choice of orbitals often changes a share by 10 to 60% of itself, and typically moves a centre by 0.1 eV, or by 0.3 for an early metal's d and 0.7 for a metal's p."}, "notes": ["Our DFT code projects the states on free atoms' orbitals, made orthogonal by Löwdin's method, and our own script averages over energy, so counts and shares are approximate.", "A shell's centre is the mean energy of the middle 80% of its filled states, over all its element's atoms, and its marks are the means around their 10% and 90% points. Its count includes its share of the bonds, so a formally empty shell has one too.", "Energies are from the Fermi level, and states are counted down to −17 eV. A shell may have gaps between its marks, so its centre is a mean and needn't be a level. Weight in a distant band can pull a mark far out, and the centre too.", "Densities of states are of both spins, and are converged to about 5%, except beside narrow peaks and in dips. Those at the Fermi level are averaged over about 0.1 eV, so beside a steep edge they take in its tail.", "The rest of the states lies in shells that aren't named, such as most elements' outer s, or in no orbital, as between the atoms. Most metals' empty p shells aren't projected on, so their neighbours' counts and shares take in part of that weight.", "These states are calculated without spin–orbit coupling, which would split Sn 5p."], "values": {"filled_shells": {"Nb 4d": {"electrons_per_atom": 4.3, "centre_eV": -1.99, "lower_mark_eV": -4.9, "upper_mark_eV": -0.5}, "Ga 4s": {"electrons_per_atom": 1.0, "centre_eV": -7.07, "lower_mark_eV": -8.8, "upper_mark_eV": -3.5}, "Ga 4p": {"electrons_per_atom": 2.3, "centre_eV": -2.8, "lower_mark_eV": -6.0, "upper_mark_eV": -1.1}, "Sn 5s": {"electrons_per_atom": 1.2, "centre_eV": -8.35, "lower_mark_eV": -9.5, "upper_mark_eV": -5.0}, "Sn 5p": {"electrons_per_atom": 2.8, "centre_eV": -3.24, "lower_mark_eV": -5.1, "upper_mark_eV": -1.3}}, "states_at_the_fermi_level_per_eV_per_atom": 0.67, "mean_states_per_eV_per_atom_in_ranges_from_the_fermi_level": {"−1.5 to 0 eV": 0.84, "−0.3 to 0 eV": 0.62, "0 to 0.3 eV": 0.6, "0 to 1.5 eV": 0.59}, "shares_at_the_fermi_level_percent": {"Nb 4d": 86, "Ga 4p": 6, "Sn 5p": 3, "Ga 4s": 1, "the rest": 4}, "states_at_the_fermi_level_per_eV_per_atom_of_its_element": {"Nb 4d": 0.91, "Ga 4s": 0.016, "Ga 4p": 0.17, "Sn 5s": 0.022, "Sn 5p": 0.14}}, "structure": {"cell": {"a": 5.11, "b": 14.772, "c": 14.915}, "sites": [["Nb", "8g", 0.2435, 0, 0], ["Nb", "16m", 0, 0.1066, 0.1711], ["Nb", "16m", 0, 0.1823, 0.3986], ["Ga", "8f", 0.25, 0.25, 0.25], ["Ga", "8h", 0, 0.1651, 0], ["Sn", "8i", 0, 0, 0.3304]], "relaxed_in": "r²SCAN", "starting_structure": "a calculated one, made by putting other elements into a structure from the Materials Project or the Crystallography Open Database and relaxing it with the learned potential PET-OMat"}, "ground_state": {"method": "r²SCAN", "program": "our DFT code", "energy_above_hull_meV_per_atom": 8, "magnetic_order": "none"}, "notes_on_the_results": {"notes": ["Within 1.5 eV of the Fermi level the density of states, per eV and atom and averaged over about 0.1 eV, is highest (1.36) at −1.10 eV. Within 1.5 eV of the Fermi level it is lowest (0.46) at +0.50 eV."]}, "run_times": {"this_property": ["Our DFT code, r²SCAN single point with density of states (16 atoms, 8×8×8 k-mesh, 14×14×14 k-mesh for the density of states): 96 s on 16 vCPUs (AMD EPYC)."]}}